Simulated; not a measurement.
{"formula": "Ti2TaSi2", "space_group": "P4/mbm", "property": "electric field gradients and quadrupole couplings", "method": {"name": "r²SCAN", "program": "dft", "known_error": "In our tests on 74 crystals, 83 quadrupole couplings of various elements lay typically 10% from the measured ones, and within 25% four times in five, though small ones can be far off."}, "notes": ["The gradients are for atoms at rest. Vzz is the tensor's principal value of largest size. A coupling is the size of eQVzz/h, for the isotope's tabulated quadrupole moment Q (Stone, IAEA, INDC(NDS)-0833, 2021).", "Spin–orbit coupling is left out, which can move the gradients at and beside Ta. In our tests it moved some heavy elements' by next to nothing, and Bi's in Bi₂Se₃ by over half."], "caution": "Some of these results are doubtful; see the notes after them.", "structure": {"cell": {"a": 6.684, "c": 3.403}, "sites": [["Ti", "4g", 0.1727, 0.6727, 0], ["Ta", "2b", 0, 0, 0.5], ["Si", "4h", 0.3739, 0.8739, 0.5]], "relaxed_in": "r²SCAN", "starting_structure": "a calculated one from the Open Quantum Materials Database"}, "values": {"sites": {"Ti": {"Vzz_1e21_V_per_m2": -1.81, "asymmetry": 0.14, "Vzz_axis": "at right angles to c", "isotope": "49Ti", "quadrupole_coupling_size_MHz": 10.8, "highest_NQR_line_MHz": 2.31}, "Ta": {"Vzz_1e21_V_per_m2": -0.27, "asymmetry": 0.0, "isotope": "181Ta", "quadrupole_coupling_size_MHz": 20.4, "highest_NQR_line_MHz": 4.38}, "Si": {"Vzz_1e21_V_per_m2": -2.15, "asymmetry": 0.15}}}, "ground_state": {"method": "r²SCAN", "program": "dft", "energy_above_hull_meV_per_atom": 0, "magnetic_order": "none"}, "notes_on_the_results": {"notes": ["Among the atoms of Ti, Vzz lies along 2 different directions.", "At Ta and Si, a coarser mesh of k-points may change the gradient by up to a quarter, or by 0.04 × 10²¹ V/m² where it is small."]}, "run_times": {"this_property": ["r²SCAN single point with electric field gradients (10 atoms, 2,448 k-points): 16 s on 16 vCPUs (AMD EPYC).", "r²SCAN single point with electric field gradients (10 atoms, 1,176 k-points): 24 s on 4 vCPUs (AMD EPYC).", "Together these used 5.9 vCPU-minutes."]}}